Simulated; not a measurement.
{"formula": "Ag2Cr3TaS8", "space_group": "P222_1", "property": "orbital make-up of the electronic states", "method": {"name": "r²SCAN, with Löwdin's projections of the states", "program": "our DFT code", "known_error": "In our tests on 61 crystals, our DFT code and VASP agreed within 0.05 eV on a centre and 1 point on a share nine times in ten, but another choice of orbitals often changes a share by 10 to 60% of itself, and typically moves a centre by 0.1 eV, or by 0.3 for an early metal's d and 0.7 for a metal's p."}, "notes": ["Our DFT code projects the states on free atoms' orbitals, made orthogonal by Löwdin's method, and our own script averages over energy, so counts and shares are approximate.", "A shell's centre is the mean energy of the middle 80% of its filled states, over all its element's atoms, and its marks are the means around their 10% and 90% points. Its count includes its share of the bonds, so a formally empty shell has one too.", "Energies are from the Fermi level, and states are counted down to −12 eV, or −17 for Cr 3d, Ta 5d and S 3p. A shell may have gaps between its marks, so its centre is a mean and needn't be a level. Weight in a distant band can pull a mark far out, and the centre too.", "Densities of states are of both spins, and are converged to about 5%, except beside narrow peaks and in dips. Those at the Fermi level are averaged over about 0.1 eV, so beside a steep edge they take in its tail.", "The rest of the states lies in shells that aren't named, such as most elements' outer s, or in no orbital, as between the atoms. Most metals' empty p shells aren't projected on, so their neighbours' counts and shares take in part of that weight.", "These states are calculated without spin–orbit coupling, which would split Ta 5d.", "The remaining notes are on the crystal's structure and ground state.", "Without a U, r²SCAN can turn an insulating sulfide or selenide with moments into a metal, as r²SCAN did GaV₄S₈ in our tests, though most such metals had no gap in HSE06 either.", "r²SCAN can give a metal moments that are too large, or that the real one lacks, and can choose the wrong order."], "caution": "The crystal's structure or ground state is in some doubt; see the notes after the results.", "values": {"filled_shells": {"Ag 4d": {"electrons_per_atom": 9.7, "centre_eV": -3.74, "lower_mark_eV": -5.2, "upper_mark_eV": -1.7}, "Cr 3d": {"electrons_per_atom": 4.7, "centre_eV": -2.31, "lower_mark_eV": -5.5, "upper_mark_eV": -0.9}, "Ta 5d": {"electrons_per_atom": 3.5, "centre_eV": null, "lower_mark_eV": null, "upper_mark_eV": -1.4}, "S 3p": {"electrons_per_atom": 4.7, "centre_eV": -3.5, "lower_mark_eV": -5.6, "upper_mark_eV": -1.1}}, "states_at_the_fermi_level_per_eV_per_atom": 0.12, "mean_states_per_eV_per_atom_in_ranges_from_the_fermi_level": {"−1.5 to 0 eV": 0.61, "−0.3 to 0 eV": 0.16, "0 to 0.3 eV": 0.079, "0 to 1.5 eV": 0.24}, "shares_at_the_fermi_level_percent": {"S 3p": 50, "Ta 5d": 24, "Cr 3d": 11, "Ag 4d": 9, "the rest": 6}, "states_at_the_fermi_level_per_eV_per_atom_of_its_element": {"Ag 4d": 0.082, "Cr 3d": 0.065, "Ta 5d": 0.41, "S 3p": 0.11}}, "structure": {"cell": {"a": 7.315, "b": 10.181, "c": 7.256}, "sites": [["Ag", "2c", 0, 0.1153, 0.25], ["Ag", "2d", 0.5, 0.3579, 0.25], ["Cr", "2a", 0.5017, 0, 0], ["Cr", "4e", 0.2549, 0.2463, 0.7528], ["Ta", "2b", 0.0328, 0.5, 0], ["S", "4e", 0.0043, 0.2634, 0.5249], ["S", "4e", 0.2314, 0.4931, 0.7422], ["S", "4e", 0.2812, 0.0142, 0.7518], ["S", "4e", 0.4978, 0.2354, 0.5347]], "relaxed_in": "r²SCAN", "starting_structure": "a calculated one from the Materials Project"}, "ground_state": {"method": "r²SCAN", "program": "our DFT code", "energy_above_hull_meV_per_atom": 14, "magnetic_order": "ferromagnetic", "kind_of_order_is_decided_in_this_method": false}, "notes_on_the_results": {"notes": ["Part of Ta 5d lies far down, among the s bands, which pull its lower mark down to −10.9 eV, and can pull its centre too, which comes out at −4.49 eV, so neither is given as a value.", "Within 1.5 eV of the Fermi level the density of states, per eV and atom and averaged over about 0.1 eV, is highest (1.08) at −1.25 eV. Within 1.5 eV of the Fermi level it is lowest (0.050) at +0.45 eV.", "The remaining notes are on the crystal's structure and ground state.", "The crystal lies 14 meV per atom above another structure of this formula, one from the Materials Project in space group Pmna.", "The magnetic order is undecided, since the lowest states are too close to rank with confidence."]}, "run_times": {"this_property": ["Our DFT code, r²SCAN single point with density of states (28 atoms, 100 k-points, 567-point k-mesh for the density of states, spin-polarised): 5.5 min on 16 vCPUs (AMD EPYC)."]}}